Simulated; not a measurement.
{"property": "capture of carriers at a defect's level", "host": "wurtzite GaN", "formula": "GaN", "space_group": "P6_3mc", "defect": "Fe on a site of Ga next to an interstitial Li", "symbol": "Fe_Ga–Li_i", "level": "(+1/0)", "series": ["Capture at the levels of Fe_Ga–Li_i in wurtzite GaN", "Capture at the (+1/0) level of Fe_Ga in wurtzite GaN, alone and with a neighbouring defect", "Capture at the (+1/0) level of Li_i in wurtzite GaN, alone and with a neighbouring defect"], "method": "Every value is calculated by DFT, and not measured, in our plane-wave PAW DFT code. Each is under its method's name: the screened hybrid HSE06; DD-r²SCAN, which is r²SCAN with a share of 1/ε∞ = 0.184 of unscreened exact exchange; the middle-range hybrid HISS; or plain r²SCAN, whose gap is too narrow. The cell has 156 sites, on r²SCAN's lattice, with one mean-value k-point and smooth cutoffs centred on 480 eV (HSE06 and HISS) and 510 eV (DD-r²SCAN and r²SCAN). Each charge's start came from a search of many sites, shapes and spins in r²SCAN and HSE06, on an earlier build. HSE06 relaxed those starts. To find two states that a downhill path joins, one charge's structure is then given the other charge and relaxed. Each method relaxed both states at those spins, and followed each along the line through the minima, with closed shells kept unpolarised. Lower electronic states were searched for at both minima's structures, and not at the other points. The points take a looser SCF tolerance than the default, which moved a test's energy by under 0.2 meV. Where the carrier leaves its orbital on the defect, the difference of the two curves is extended as a straight line. Levels have Kumagai and Oba's correction (Phys. Rev. B 89, 195205), and count from that method's own band edges. The ions beyond the cell are added, as a second vibration that a point charge displaces, to the relaxation energies, Huang–Rhys factors, light, barriers and cross-sections. Cross-sections follow Alkauskas, Yan and Van de Walle (Phys. Rev. B 90, 075202), on each method's anharmonic curves. All take HSE06's electron–phonon coupling with the bands within 26 meV of the edge, uncorrected for the cell's charge, and a point charge's Sommerfeld factor at HSE06's harmonic mean mass. That analysis is by our own code. There is no spin–orbit coupling, dispersion term, vibrational entropy or narrowing of the gap by vibrations.", "lab_check": {"result": "This kind missed most of the marks that were set before it was compared with measurements. Only its levels passed. The figures are HSE06's, mostly for Si, Ge and GaN, and no gate oxide or silicon nitride was checked.", "levels": "Passed in HSE06 and DD-r²SCAN, and missed in the other two. 55 of 57 were found, and missed by 0.13 eV on average (10% of the gap), and by up to 0.67. DD-r²SCAN's missed by 0.13, HISS's by 0.18 and r²SCAN's by 0.28. Differences within a host missed by 0.14 eV, which is 90% of their mean size, though those over 0.2 eV had the right sign in 93% of pairs. The only three in oxides (Ga₂O₃ and ZnO) were all about 0.4 eV too shallow (34 to 71% of their depth). HSE06's gaps of GaN and AlN are 8% too narrow, and the other hybrids' 5 to 16% too wide. Oxides' gaps may be further off.", "relaxation_energies": "Missed. 20 were too large by 0.17 eV on average (53% of the measured mean), as an offset and not a factor, and the other hybrids' were larger still. In GaN about 0.07 eV of that comes from how the measured ones are defined. Changes within a host were good to 28%, and those over 0.1 eV had the right sign in 96% of pairs. Ten phonon energies were 37% too low, largely as they leave out the ions beyond the cell.", "light": "Missed. All 16 energies were too low, by 0.45 eV on average (17%; DD-r²SCAN's missed by 12% and HISS's by 11%) and by up to 1.3 in ZnO, though changes over 0.2 eV within a host all had the right sign. Ten widths in GaN were within 11% on average, but their order was unreliable.", "cross_sections": "Missed badly. 30 of 44 got a value. The 16 that release under three times their relaxation energy were off by a median factor of 10, and by up to 10⁵. The other 14 were off by a median factor of about 6,000, and by up to 10¹⁰ or more, nearly all too low, as were all 7 at attractive centres.", "barriers": "Missed. The cross-sections' own had a value for only 11, which missed by 0.02 eV on average, or as much as their size. Of the 16 classical barriers on the curves, 8 were under 0.1 eV, and the rest were 0.12 to 2.3 eV. So a high barrier or a small cross-section here doesn't show that the real capture is slow."}, "known_error": "A random sample, of 69 levels of 25 defects, was repeated in HSE06 in a cell about twice as large, at one k-point. In gaps over 2 eV the levels moved by 0.3% of the gap on average, the relaxation energies by 1.5% of their mean and the barriers by 5% of theirs. In narrower gaps those were 1.3%, 7% and 27%, the last mostly in a few cases. Cross-sections typically moved under twofold, but at worst by over 10⁵ (in Ge). By the later, fuller set of those repeats, about one in nine distances between the minima, and one in seven Huang–Rhys factors, moved by 10% or more. Searching 26 crossings in all coordinates changed their barriers by about 20% of their mean, and lowered 5 by over 0.1 eV. In a small cell, VASP's HSE06 repeated 172 sums of the two relaxation energies to 0.3% of their mean in the wider gaps, and to 0.5% in the narrower. In one more it ended in another electronic state, and was 55% higher. A barrier that rests on an extended curve is rough. Searching 61 defects again, with three times the random moves, found a lower state at 7 of their 183 stable charges (4%).", "definitions": "Q is the mass-weighted distance along the straight line from the higher charge's minimum (x = 0) to the lower's (x = 1). A charge's relaxation energy is its energy at the other's structure above its own minimum. Its phonon energy is from the cell's curvature along Q about that minimum, and its Huang–Rhys factor counts the phonons in its relaxation. A barrier on the curves is the least classical energy at which the two states meet, with the carrier at its band's edge. Tunnelling or a crossing off the line can make a real activation energy far lower, and a repulsive centre's field adds to it. Marcus's is (released − λ)²/4λ, for the mean relaxation energy λ, where the two are within twofold. A capture is inverted if it releases more than the final charge's relaxation energy. Light's energies are vertical ones, between the level and that band's edge. They're given where they lie in the gap and both charges keep the carrier on the defect, and don't show that it glows. A width is at half height, for a Gaussian. It takes one vibration along the line for all those in the cell, and so is narrower than they would give wherever soft and stiff ones both take part. A cross-section is for direct capture by many phonons alone, into one final structure, and is the coefficient over √(3kT/m), with the density-of-states mass. It leaves out capture through excited or hydrogen-like states, other vibrations, Auger capture and light, so a real one can be far larger. The carrier is taken to be in its band, though many oxides trap holes by themselves. A host's atom between the sites, with an empty site beside it, has sometimes just swung aside by about 1 Å, with its bonds whole. A small v is a vacancy.", "notes_with_values_in_HSE06_unless_they_name_another_method": ["Some of these results are doubtful; see the notes after them."], "band_gap_eV": {"HSE06": 3.21, "DD-r²SCAN": 3.69, "HISS": 4.06, "r²SCAN": 2.36}, "level_above_valence_band_eV": {"HSE06": 1.95, "DD-r²SCAN": 2.28, "HISS": 1.99, "r²SCAN": 1.7}, "distance_between_the_minima_u½Å": {"HSE06": 1.43, "DD-r²SCAN": 1.49, "HISS": 1.43, "r²SCAN": 1.5}, "longest_move_of_an_atom_Å": {"HSE06": 0.19, "DD-r²SCAN": 0.2, "HISS": 0.19, "r²SCAN": 0.2}, "part_of_each_relaxation_energy_from_ions_beyond_the_cell_eV": 0.14, "states": [{"charge": 1, "net_spin_μB": 5, "structure_in_HSE06": "One Fe lies on a 4-fold site of Ga, with 4 N at 1.93 to 2.01 Å and 1 Li at 2.41 Å. One Li lies between the sites, with 3 N at 1.94 to 1.95 Å, 5 Ga at 2.32 to 2.40 Å and 1 Fe at 2.41 Å. Those two atoms are 2.41 Å apart.", "relaxation_energy_eV": {"HSE06": 0.66, "DD-r²SCAN": 0.69, "HISS": 0.73, "r²SCAN": 0.6}, "phonon_energy_meV": {"HSE06": 48, "DD-r²SCAN": 48, "HISS": 51, "r²SCAN": 43}, "Huang_Rhys_factor": {"HSE06": 12.0, "DD-r²SCAN": 13.0, "HISS": 13.0, "r²SCAN": 12.0}}, {"charge": 0, "net_spin_μB": 4, "structure_in_HSE06": "One Fe lies on a 4-fold site of Ga, with 4 N at 1.97 to 2.15 Å and 1 Li at 2.32 Å. One Li lies between the sites, with 3 N at 1.88 to 1.99 Å, 1 Fe at 2.32 Å and 5 Ga at 2.34 to 2.45 Å. Those two atoms are 2.32 Å apart.", "relaxation_energy_eV": {"HSE06": 0.63, "DD-r²SCAN": 0.66, "HISS": 0.71, "r²SCAN": 0.56}, "phonon_energy_meV": {"HSE06": 44, "DD-r²SCAN": 43, "HISS": 47, "r²SCAN": 39}, "Huang_Rhys_factor": {"HSE06": 13.0, "DD-r²SCAN": 14.0, "HISS": 14.0, "r²SCAN": 12.0}}], "electron_capture": {"reaction": "Fe_Ga–Li_i(+1) + e⁻ → Fe_Ga–Li_i(0)", "centre": "attractive", "energy_released_eV": {"HSE06": 1.26, "DD-r²SCAN": 1.41, "HISS": 2.07, "r²SCAN": 0.66}, "barrier_rests_on_an_extended_curve_in": "DD-r²SCAN", "barrier_on_the_curves_eV": {"r²SCAN": 0.01}, "Marcus's_barrier_eV": {"HSE06": 0.15, "DD-r²SCAN": 0.2, "HISS": 0.63, "r²SCAN": 0.0}, "emitted_light_eV": {"HSE06": 0.63, "DD-r²SCAN": 0.75, "HISS": 1.36, "r²SCAN": 0.1}, "its_width_at_0_K_eV": {"HSE06": 0.44, "DD-r²SCAN": 0.44, "HISS": 0.47}, "absorbed_light_that_frees_the_carrier_eV": {"HSE06": 1.92, "DD-r²SCAN": 2.1, "HISS": 2.8, "r²SCAN": 1.26}, "doubts_on_the_cross_section": "The coupling along the line is very weak, as it is where symmetry forbids it, so other vibrations, or a band just past the edge, may carry the capture. With the coupling at Fe_Ga–Li_i(+1) instead, HSE06 gives 4.6e-20 cm². An attractive centre often captures much faster through its hydrogen-like states.", "direct_multiphonon_cross_section_at_300_K_cm²": {"HSE06": 5.1e-18, "DD-r²SCAN": 1.5e-18, "HISS": 3.9e-22, "r²SCAN": 1.8e-16}, "its_range_among_the_hybrids_in_decades": 4.1, "in_HSE06": {"coupling_eV_per_u½Å": 0.0029, "coupling_taken_at": "Fe_Ga–Li_i(0)", "Sommerfeld_factor_at_300_K": 7.4, "coefficient_at_300_K_cm³_per_s": 1.3e-10, "cross_section_cm²": {"150 K": 6.2e-18, "450 K": 6e-18}, "its_activation_energy_near_300_K_eV": 0.0}}, "hole_capture": {"reaction": "Fe_Ga–Li_i(0) + h⁺ → Fe_Ga–Li_i(+1)", "centre": "neutral", "energy_released_eV": {"HSE06": 1.95, "DD-r²SCAN": 2.28, "HISS": 1.99, "r²SCAN": 1.7}, "Marcus's_barrier_eV": {"HSE06": 0.66, "DD-r²SCAN": 0.96, "HISS": 0.56, "r²SCAN": 0.54}, "emitted_light_eV": {"HSE06": 1.29, "DD-r²SCAN": 1.6, "HISS": 1.26, "r²SCAN": 1.11}, "its_width_at_0_K_eV": {"HSE06": 0.45, "DD-r²SCAN": 0.45, "HISS": 0.48, "r²SCAN": 0.41}, "absorbed_light_that_frees_the_carrier_eV": {"HSE06": 2.59, "DD-r²SCAN": 2.94, "HISS": 2.7, "r²SCAN": 2.26}, "direct_multiphonon_cross_section_at_300_K_cm²": {"HSE06": 4.3e-22, "DD-r²SCAN": 2.5e-24, "HISS": 1.8e-21, "r²SCAN": 4e-21}, "its_range_among_the_hybrids_in_decades": 2.9, "in_HSE06": {"coupling_eV_per_u½Å": 0.0035, "coupling_taken_at": "Fe_Ga–Li_i(+1)", "Sommerfeld_factor_at_300_K": 1.0, "coefficient_at_300_K_cm³_per_s": 4.4e-15, "cross_section_cm²": {"150 K": 1.2e-22, "450 K": 2.3e-21}, "its_activation_energy_near_300_K_eV": 0.09}}, "agreement_between_methods": {"the_level_lies": {"in the gap's upper half": "HSE06, DD-r²SCAN and r²SCAN", "in the gap's lower half": "HISS"}, "the_lower_barrier_on_the_curves_is": {"the electron's": "HSE06, DD-r²SCAN and r²SCAN", "the hole's": "HISS"}, "the_electron's_capture_is": {"inverted": "HSE06, DD-r²SCAN, HISS and r²SCAN"}, "the_hole's_capture_is": {"inverted": "HSE06, DD-r²SCAN, HISS and r²SCAN"}, "range_of_λ_among_the_hybrids_as_percent_of_its_mean": 11}, "atoms_in_HSE06": {"orbital_that_takes_the_carrier": "By Löwdin's projections at x = 0.5 and one k-point, which can make like atoms differ, it has 88% on Fe1 (mostly d), and 0% on the half of the atoms that is furthest from the defect.", "bonds_and_near_distances_that_change_most_Å_from_+1_to_0": ["N5–Fe1 2.007 → 2.153", "N4–Fe1 2.008 → 2.153", "Ga1–Li1 2.316 → 2.454", "Fe1–Li1 2.408 → 2.325", "N5–Li1 1.946 → 1.885", "N4–Li1 1.946 → 1.885"], "columns": "atom | place at x = 0, in Å from the defect's middle | move to x = 1, in Å | moments at x = 0 and 1, in μB | Bader charges likewise", "nearest_atoms": ["Fe1 | -0.83 -0.48 0.72 | -0.07 -0.04 0.06 | 4.03 3.52 | 1.58 1.20", "Li1 | 0.83 0.48 -0.72 | -0.10 -0.06 0.15 | 0.01 0.01 | 0.85 0.84", "N1 | -2.39 -1.38 0.02 | -0.07 -0.04 -0.04 | 0.17 0.08 | -1.67 -1.70", "N2 | -0.77 -0.44 2.66 | 0.01 0.01 0.10 | 0.17 0.08 | -1.67 -1.71", "N3 | 2.39 1.38 0.00 | -0.01 -0.01 0.01 | 0.00 0.00 | -1.74 -1.74", "N4 | -0.73 1.39 0.00 | -0.01 0.08 -0.02 | 0.15 0.05 | -1.73 -1.75", "N5 | 0.84 -1.33 0.00 | 0.07 -0.05 -0.02 | 0.15 0.05 | -1.72 -1.75", "Ga1 | 2.50 1.45 -2.00 | -0.04 -0.02 0.02 | 0.00 0.00 | 1.65 1.65", "Ga2 | -0.84 1.45 -2.01 | 0.02 0.01 0.03 | 0.01 0.01 | 1.65 1.65", "Ga3 | 0.83 -1.46 -2.01 | 0.02 0.01 0.03 | 0.01 0.01 | 1.65 1.65", "Ga4 | 2.49 -0.48 0.72 | 0.00 -0.03 -0.01 | 0.01 0.01 | 1.66 1.66", "Ga5 | 0.83 2.39 0.72 | -0.02 0.01 -0.01 | 0.01 0.01 | 1.66 1.66"]}, "curves_in_HSE06": {"columns": "x | Q in u½Å | the cell's energy in eV above its own minimum, of Fe_Ga–Li_i(+1) | of Fe_Ga–Li_i(0). Brackets mark a point that the curve leaves out, as one charge's electrons are changing their state there or before it, and a dash one that wasn't obtained.", "points": ["-1.96 | -2.81 | 2.623 | –", "-1.48 | -2.12 | 1.420 | (3.181)", "-1.00 | -1.43 | 0.618 | 2.027", "-0.51 | -0.73 | 0.152 | 1.133", "0.00 | 0.00 | 0.000 | 0.489", "0.25 | 0.36 | 0.034 | 0.272", "0.50 | 0.72 | 0.135 | 0.119", "0.75 | 1.08 | 0.297 | 0.030", "1.00 | 1.43 | 0.517 | 0.000", "1.54 | 2.21 | 1.177 | 0.134", "2.15 | 3.09 | 2.186 | 0.589", "2.80 | 4.02 | 3.509 | 1.388", "3.49 | 5.01 | 5.184 | 2.587"]}, "host_crystal": {"primitive_cell_Å": ["3.1839 0.0000 0.0000", "-1.5920 2.7574 0.0000", "0.0000 0.0000 5.1846"], "supercell_matrix": [[3, -1, 1], [-2, -3, 2], [1, -2, -2]], "nearest_image_Å": 12.6, "means_over_directions_in_r²SCAN": {"optical_permittivity": 5.43, "static_permittivity": 9.95, "mean_longitudinal_optical_phonon_meV": 91}, "masses_of_one_band_and_valley_in_HSE06": {"electron": {"density_of_states": 0.2, "harmonic_mean": 0.2}, "hole": {"density_of_states": 1.4, "harmonic_mean": 0.51}}}, "notes_on_the_results": {"notes_with_values_in_HSE06_unless_they_name_another_method": ["This Fe_Ga–Li_i(+1) lies 0.03 eV above the lowest that was found at that charge. The level between the two charges' lowest states is at 1.98 eV from the valence band's edge.", "When the lowest Fe_Ga–Li_i(+1) was given an electron, it relaxed to a state 0.31 eV above the lowest Fe_Ga–Li_i(0)."]}, "run_times": ["HSE06 relaxation and search for lower electronic states in our DFT code, 4 runs (157 atoms): 29 to 53 s each on one H100.", "HSE06 in our DFT code: both charges' relaxations, the points of both curves, and the searches for lower electronic states (157 atoms): 268 s on one H100.", "HSE06 relaxation of the perfect supercell, and band edges in the primitive cell, in our DFT code (156 atoms): 19 s on one H200.", "HSE06 electron–phonon couplings with the band edges in our DFT code (157 atoms): 163 s on one H100.", "DD-r²SCAN in our DFT code: both charges' relaxations, the points of both curves, and the searches for lower electronic states (157 atoms): 323 s on one H100.", "DD-r²SCAN relaxation of the perfect supercell, and band edges in the primitive cell, in our DFT code (156 atoms): 17 s on one H200.", "HISS in our DFT code: both charges' relaxations, the points of both curves, and the searches for lower electronic states (157 atoms): 450 s on one H100.", "HISS relaxation of the perfect supercell, and band edges in the primitive cell, in our DFT code (156 atoms): 28 s on one H200.", "r²SCAN in our DFT code: both charges' relaxations, the points of both curves, and the searches for lower electronic states (157 atoms): 1,416 s on 32 vCPUs (AMD EPYC 9755).", "r²SCAN relaxation of the perfect supercell, and band edges in the primitive cell, in our DFT code (156 atoms): 12 s on one H200."]}